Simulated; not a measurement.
{"formula": "CuMnTeO6", "space_group": "P4_2nm", "property": "lattice thermal conductivity", "of": {"temperature_K": 600}, "method": {"name": "the phonons' Boltzmann equation with three-phonon, four-phonon and isotope scattering but none by electrons or spins, and wave-like tunnelling between branches, on forces from r²SCAN+U", "program": "The DFT code, phono3py 4.13 and FourPhonon 1.3, with our own scripts for the force constants", "known_error": "In our test on six metals, against the lattice's part in published calculations that have the electrons' scattering, three came within 15% and three were about 2 to 4 times too high, and four carbides and nitrides that we checked for their high values were 4 to 9 times too high."}, "notes": ["The crystal is taken as perfectly ordered, and any mixing of its elements on one kind of site, as in a solid solution, would usually lower the conductivity, and greatly if their masses differ widely.", "The conductivity is a mean over directions, for the perfect lattice as it is at 0 K, whether or not that survives to this temperature.", "The force constants were fitted to the forces in 78 randomly displaced supercells, without the long-range forces of Born charges, which need a gap.", "The forces are those of the ferrimagnetic state that was calculated, at 0 K. Heat that the spins carry is left out, and so is their scattering of phonons. That scattering would lower the lattice's part, above all where the spins are disordered.", "The strongest bonds set the cubic forces' share, which says little of a loosely held atom.", "The carriers' medians are weighted by the heat that each mode carries, and that of the free path needn't be the product of the other two. These medians follow whichever modes still carry the heat, so more scattering can raise them.", "Branches are counted from the lowest at each wavevector.", "The phonons' mesh has 405 wavevectors, and a listed mode's share of the heat is that of all its equivalent wavevectors together. The modes nearest Γ also stand for the longer waves that the mesh misses, so their shares, and those of the lowest frequencies, depend on the mesh.", "Tunnelling between branches is in the conductivity, and is left out of the shares of the heat and of the medians.", "The heat capacity and the diffusivity too are the vibrations' alone.", "The supercells' electrons are smeared by 0.2 eV, which weakens any anomaly that comes from the Fermi surface.", "Wavevectors q are in the reciprocal axes of the conventional cell.", "The values leave out spin–orbit coupling.", "The remaining notes are on the crystal's structure and ground state.", "r²SCAN+U can choose the wrong magnetic order, or give one to a crystal that really has none."], "caution": "Some of these results are doubtful; see the notes after them.", "values": {"conductivity_W_per_m_K": 4.8, "conductivity_by_axis_W_per_m_K": {"a": 4.5, "b": 4.5, "c": 5.3}, "isotopically_pure_conductivity_W_per_m_K": 4.8, "conductivity_in_100_nm_grains_W_per_m_K": 4.0, "conductivity_by_axis_within_one_100_nm_grain_W_per_m_K": {"a": 3.8, "b": 3.8, "c": 4.4}, "frequency_below_which_heat_is_carried_in_100_nm_grains_cm-1": {"50%": 113, "90%": 253}, "percent_of_heat_by_the_lowest_three_branches_in_100_nm_grains": 58, "lattice_thermal_diffusivity_mm2_per_s": 1.3, "isochoric_heat_capacity_MJ_per_m3_K": 3.68, "heat_carriers": {"median_free_path_nm": 10, "median_speed_km_per_s": 3.2, "median_lifetime_ps": 2.9, "percent_of_heat_capacity_that_carries_half_the_heat": 1.5}, "frequency_below_which_heat_is_carried_cm-1": {"50%": 97, "90%": 233}, "percent_of_heat_by_frequency_cm-1": {"0 to 50": 17, "50 to 100": 35, "100 to 150": 24, "150 to 200": 11, "200 to 250": 6, "250 to 300": 4, "over 300": 4}, "percent_of_heat_by_branch": {"1": 30, "2": 15, "3": 19, "4": 4, "5": 8, "6": 2, "7 to 54": 21}, "modes_that_carry_the_most_heat": [{"branch": 3, "at": "q = (1/9, 0, 1/5)", "equivalent_wavevectors": 8, "frequency_cm-1": 76, "speed_km_per_s": 6.8, "lifetime_ps": 5.0, "percent_of_heat": 3.7}, {"branch": 3, "at": "q = (0, 0, 1/5)", "equivalent_wavevectors": 2, "frequency_cm-1": 58, "speed_km_per_s": 7.7, "lifetime_ps": 14, "percent_of_heat": 3.6}, {"branch": 1, "at": "q = (1/9, 0, 1/5)", "equivalent_wavevectors": 8, "frequency_cm-1": 40, "speed_km_per_s": 3.6, "lifetime_ps": 18, "percent_of_heat": 3.6}, {"branch": 3, "at": "q = (1/9, 0, 0)", "equivalent_wavevectors": 4, "frequency_cm-1": 50, "speed_km_per_s": 6.0, "lifetime_ps": 9.6, "percent_of_heat": 3.5}, {"branch": 1, "at": "q = (1/9, 1/9, 0)", "equivalent_wavevectors": 4, "frequency_cm-1": 31, "speed_km_per_s": 2.8, "lifetime_ps": 49, "percent_of_heat": 3.2}, {"branch": 1, "at": "q = (1/9, 0, 0)", "equivalent_wavevectors": 4, "frequency_cm-1": 30, "speed_km_per_s": 3.6, "lifetime_ps": 18, "percent_of_heat": 2.3}, {"branch": 1, "at": "q = (1/9, 1/9, 1/5)", "equivalent_wavevectors": 8, "frequency_cm-1": 41, "speed_km_per_s": 3.2, "lifetime_ps": 15, "percent_of_heat": 2.3}, {"branch": 5, "at": "q = (1/9, 0, 2/5)", "equivalent_wavevectors": 8, "frequency_cm-1": 123, "speed_km_per_s": 6.7, "lifetime_ps": 2.9, "percent_of_heat": 1.7}], "heat_capacity_weighted_anharmonic_linewidth_percent_of_frequency": 3.1, "cubic_forces_at_classical_thermal_displacements_percent_of_harmonic": 21, "four_phonon_percent_of_heat_carrying_phonons_scattering": 7, "tunnelling_percent_of_conductivity": 12}, "structure": {"cell": {"a": 4.563, "c": 8.983}, "sites": [["Cu", "2a", 0, 0, 0], ["Mn", "2a", 0, 0, 0.3326], ["Te", "2a", 0, 0, 0.6677], ["O", "4c", 0.1889, 0.1889, 0.4995], ["O", "4c", 0.1977, 0.1977, 0.8291], ["O", "4c", 0.1979, 0.1979, 0.1709]], "relaxed_in": "r²SCAN+U (U = 1.7 eV on Mn)", "starting_structure": "a calculated one from the Alexandria database"}, "ground_state": {"method": "r²SCAN+U", "program": "dft", "energy_above_hull_meV_per_atom": 0, "magnetic_order": "ferrimagnetic"}, "notes_on_the_results": {"notes": ["In r²SCAN+U the crystal has no gap, or one of under 0.1 eV. Heat that electrons carry, which is most of a good metal's, is left out, and so is their scattering of phonons. In our test, InAs, InSb and black phosphorus, whose calculated gaps are under 0.1 eV, came within 13% of their measured conductivities. Cu, TiC and θ-TaN came within 15% of the lattice's part in published calculations that have that scattering, but W was 4 times as high. Al was about 2 to 3.5 times as high as published even without it. TiN, HfN, TaC and NbC, which were checked for their high values, were 4 to 9 times as high as published lattice parts.", "The conductivity would be 7% higher without four-phonon scattering, and unchanged in the relaxation-time approximation.", "Our own correction for the longest sound waves, which phono3py's mesh samples poorly, gives 10% of the conductivity.", "The grains' walls are taken to scatter every phonon. The conductivity in grains includes 0.55 W/(m K) of tunnelling, which was calculated again with the walls' scattering added to the modes' widths. The values by axis within one grain include tunnelling.", "Tunnelling isn't calculated again for the mean values without four-phonon scattering and with one isotope of each element, but is held at 0.55 W/(m K).", "By the fitted force constants, the lowest optical mode at Γ is 117 cm⁻¹, moving the atoms mostly perpendicular to c, with 63% of its kinetic energy on Te, 19% on O and 13% on Mn; and the lowest mode of the waves that double the cell, at Z, is 63 cm⁻¹, moving the atoms mostly perpendicular to c, with 40% of its kinetic energy on Te, 26% on O, 18% on Cu and 16% on Mn. A mode can be low because its atoms are heavy, so these shares needn't show which atom is held most loosely.", "A separate calculation of its harmonic spectrum, by frozen waves, found no imaginary mode at its own wavevectors.", "The remaining notes are on the crystal's structure and ground state.", "The crystal comes out as a metal with its U, which suits insulators: a U favours moments, and an order of charges or orbitals that would open a gap can be missed."]}, "run_times": {"this_property": ["Drawing of randomly displaced supercells: 3 s on 4 vCPUs (AMD EPYC).", "r²SCAN+U single point, 82 runs (spin-polarised): from 40 s (54 atoms, 36 k-points) to 6.3 min (90 atoms, 4×4×4 k-mesh) on 16 vCPUs, summing to 2.9 h.", "phono3py and FourPhonon, phonon Boltzmann transport with three-phonon scattering and randomly sampled four-phonon processes, after a fit of force constants to given forces (18 atoms, 405 three-phonon q-points): 3.3 min on 16 vCPUs (Intel Xeon).", "Together these used 47 vCPU-hours."]}}